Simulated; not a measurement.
{"formula": "Pb3O2I2", "space_group": "Pnma", "property": "infrared spectrum", "method": {"name": "r²SCAN+rVV10, from the harmonic vibrations at Γ and the Born charges, with the response to a field in r²SCAN", "program": "dft", "known_error": "In our tests of r²SCAN on 200 measured infrared and Raman lines of 41 crystals, half of the frequencies were within 1.6% and nine in ten within 7%, soft ones worst, but no intensity was compared with a measurement."}, "notes": ["By symmetry, the optical modes are 13Ag + 8B1g + 13B2g + 8B3g, seen in Raman spectra alone; 12B1u + 7B2u + 12B3u, seen in infrared spectra alone; and 8Au, seen in neither.", "Only a few kinds of bond are examined in naming a mode's motion, so it may also stretch others.", "The lines are at their harmonic, transverse frequencies. Stability away from Γ wasn't calculated. Intensities are areas, averaged over directions and for a mole of the formula as it's written. A relative one has the largest as 100, and is null where symmetry forbids the line. Brackets give the direction of the field that is absorbed. Only the main shares of the kinetic energy are given.", "The values leave out spin–orbit coupling.", "The remaining notes are on the crystal's structure and ground state.", "The gap in r²SCAN+rVV10 is typically 20 to 30% too narrow, by our tests.", "With spin–orbit coupling a gap in r²SCAN+rVV10 is usually too narrow, so it needn't be nearer the real one than the gap without."], "caution": "Some of these results are doubtful; see the notes after them.", "values": {"infrared_active_lines": 31, "strongest_line_cm-1": 352, "its_intensity_km_per_mol": 1236, "total_intensity_km_per_mol": 4013, "highest_polar_longitudinal_frequency_cm-1": 481, "lines": [{"frequency_cm-1": 12, "symmetry": "Au", "relative_intensity": null, "raman_active": false, "kinetic_energy": "Pb 72%, I 25%"}, {"frequency_cm-1": 14, "symmetry": "B3u (∥ a)", "relative_intensity": 0, "raman_active": false, "kinetic_energy": "Pb 70%, I 26%"}, {"frequency_cm-1": 28, "symmetry": "Ag", "relative_intensity": null, "raman_active": true, "kinetic_energy": "Pb 72%, I 27%"}, {"frequency_cm-1": 30, "symmetry": "B1u (∥ c)", "relative_intensity": 0, "raman_active": false, "kinetic_energy": "Pb 74%, I 23%"}, {"frequency_cm-1": 30, "symmetry": "B3g", "relative_intensity": null, "raman_active": true, "kinetic_energy": "Pb 63%, I 34%"}, {"frequency_cm-1": 31, "symmetry": "B2g", "relative_intensity": null, "raman_active": true, "kinetic_energy": "Pb 66%, I 34%"}, {"frequency_cm-1": 34, "symmetry": "B1g", "relative_intensity": null, "raman_active": true, "kinetic_energy": "Pb 71%, I 26%"}, {"frequency_cm-1": 37, "symmetry": "B2g", "relative_intensity": null, "raman_active": true, "kinetic_energy": "I 60%, Pb 38%"}, {"frequency_cm-1": 38, "symmetry": "Ag", "relative_intensity": null, "raman_active": true, "kinetic_energy": "I 74%, Pb 26%"}, {"frequency_cm-1": 39, "symmetry": "B1u (∥ c)", "relative_intensity": 0, "raman_active": false, "kinetic_energy": "I 76%, Pb 23%"}, {"frequency_cm-1": 40, "symmetry": "B3u (∥ a)", "relative_intensity": 0, "raman_active": false, "kinetic_energy": "I 58%, Pb 41%"}, {"frequency_cm-1": 46, "symmetry": "B1u (∥ c)", "relative_intensity": 2, "raman_active": false, "kinetic_energy": "Pb 68%, I 30%"}, {"frequency_cm-1": 52, "symmetry": "B3u (∥ a)", "relative_intensity": 0, "raman_active": false, "kinetic_energy": "Pb 73%, I 26%"}, {"frequency_cm-1": 52, "symmetry": "B2u (∥ b)", "relative_intensity": 0, "raman_active": false, "kinetic_energy": "I 77%, Pb 22%"}, {"frequency_cm-1": 54, "symmetry": "Au", "relative_intensity": null, "raman_active": false, "kinetic_energy": "I 77%, Pb 22%"}, {"frequency_cm-1": 55, "symmetry": "B1u (∥ c)", "relative_intensity": 0, "raman_active": false, "kinetic_energy": "Pb 68%, I 32%"}, {"frequency_cm-1": 55, "symmetry": "Ag", "relative_intensity": null, "raman_active": true, "kinetic_energy": "I 55%, Pb 45%"}, {"frequency_cm-1": 57, "symmetry": "B3u (∥ a)", "relative_intensity": 5, "raman_active": false, "kinetic_energy": "I 52%, Pb 48%"}, {"frequency_cm-1": 57, "symmetry": "B2g", "relative_intensity": null, "raman_active": true, "kinetic_energy": "Pb 50%, I 49%"}, {"frequency_cm-1": 60, "symmetry": "B3g", "relative_intensity": null, "raman_active": true, "kinetic_energy": "Pb 66%, I 33%"}, {"frequency_cm-1": 60, "symmetry": "Ag", "relative_intensity": null, "raman_active": true, "kinetic_energy": "Pb 78%, I 21%"}, {"frequency_cm-1": 62, "symmetry": "B2g", "relative_intensity": null, "raman_active": true, "kinetic_energy": "Pb 72%, I 26%"}, {"frequency_cm-1": 62, "symmetry": "B1g", "relative_intensity": null, "raman_active": true, "kinetic_energy": "Pb 59%, I 40%"}, {"frequency_cm-1": 63, "symmetry": "B2u (∥ b)", "relative_intensity": 10, "raman_active": false, "kinetic_energy": "I 71%, Pb 28%"}, {"frequency_cm-1": 64, "symmetry": "Au", "relative_intensity": null, "raman_active": false, "kinetic_energy": "I 73%, Pb 27%"}, {"frequency_cm-1": 70, "symmetry": "B1g", "relative_intensity": null, "raman_active": true, "kinetic_energy": "Pb 57%, I 42%"}, {"frequency_cm-1": 70, "symmetry": "B2u (∥ b)", "relative_intensity": 0, "raman_active": false, "kinetic_energy": "Pb 85%"}, {"frequency_cm-1": 70, "symmetry": "Au", "relative_intensity": null, "raman_active": false, "kinetic_energy": "Pb 79%, I 20%"}, {"frequency_cm-1": 72, "symmetry": "Ag", "relative_intensity": null, "raman_active": true, "kinetic_energy": "Pb 66%, I 32%"}, {"frequency_cm-1": 72, "symmetry": "B3g", "relative_intensity": null, "raman_active": true, "kinetic_energy": "Pb 56%, I 44%"}, {"frequency_cm-1": 74, "symmetry": "B1u (∥ c)", "relative_intensity": 5, "raman_active": false, "kinetic_energy": "I 74%, Pb 26%"}, {"frequency_cm-1": 75, "symmetry": "B3u (∥ a)", "relative_intensity": 0, "raman_active": false, "kinetic_energy": "I 88%"}, {"frequency_cm-1": 76, "symmetry": "B2g", "relative_intensity": null, "raman_active": true, "kinetic_energy": "Pb 94%"}, {"frequency_cm-1": 79, "symmetry": "Ag", "relative_intensity": null, "raman_active": true, "kinetic_energy": "Pb 80%, I 19%"}, {"frequency_cm-1": 81, "symmetry": "B1g", "relative_intensity": null, "raman_active": true, "kinetic_energy": "I 89%"}, {"frequency_cm-1": 81, "symmetry": "B3g", "relative_intensity": null, "raman_active": true, "kinetic_energy": "I 85%"}, {"frequency_cm-1": 82, "symmetry": "B2g", "relative_intensity": null, "raman_active": true, "kinetic_energy": "Pb 66%, I 33%"}, {"frequency_cm-1": 82, "symmetry": "B3u (∥ a)", "relative_intensity": 5, "raman_active": false, "kinetic_energy": "Pb 59%, I 41%"}, {"frequency_cm-1": 84, "symmetry": "B1u (∥ c)", "relative_intensity": 0, "raman_active": false, "kinetic_energy": "I 54%, Pb 46%"}, {"frequency_cm-1": 85, "symmetry": "B2g", "relative_intensity": null, "raman_active": true, "kinetic_energy": "I 57%, Pb 43%"}, {"frequency_cm-1": 85, "symmetry": "Ag", "relative_intensity": null, "raman_active": true, "kinetic_energy": "I 51%, Pb 48%"}, {"frequency_cm-1": 90, "symmetry": "B3u (∥ a)", "relative_intensity": 1, "raman_active": false, "kinetic_energy": "I 74%, Pb 25%"}, {"frequency_cm-1": 91, "symmetry": "Ag", "relative_intensity": null, "raman_active": true, "kinetic_energy": "Pb 56%, I 43%"}, {"frequency_cm-1": 91, "symmetry": "B1u (∥ c)", "relative_intensity": 1, "raman_active": false, "kinetic_energy": "I 74%, Pb 25%"}, {"frequency_cm-1": 94, "symmetry": "B2g", "relative_intensity": null, "raman_active": true, "kinetic_energy": "I 76%, Pb 23%"}, {"frequency_cm-1": 95, "symmetry": "Ag", "relative_intensity": null, "raman_active": true, "kinetic_energy": "I 78%, Pb 22%"}, {"frequency_cm-1": 96, "symmetry": "Au", "relative_intensity": null, "raman_active": false, "kinetic_energy": "Pb 94%"}, {"frequency_cm-1": 99, "symmetry": "B2u (∥ b)", "relative_intensity": 0, "raman_active": false, "kinetic_energy": "Pb 91%"}, {"frequency_cm-1": 103, "symmetry": "B1u (∥ c)", "relative_intensity": 0, "raman_active": false, "kinetic_energy": "Pb 91%"}, {"frequency_cm-1": 103, "symmetry": "B3u (∥ a)", "relative_intensity": 0, "raman_active": false, "kinetic_energy": "Pb 94%"}, {"frequency_cm-1": 105, "symmetry": "B2g", "relative_intensity": null, "raman_active": true, "kinetic_energy": "I 59%, Pb 40%"}, {"frequency_cm-1": 121, "symmetry": "B1g", "relative_intensity": null, "raman_active": true, "kinetic_energy": "Pb 97%"}, {"frequency_cm-1": 122, "symmetry": "B3g", "relative_intensity": null, "raman_active": true, "kinetic_energy": "Pb 97%"}, {"frequency_cm-1": 131, "symmetry": "Ag", "relative_intensity": null, "raman_active": true, "kinetic_energy": "Pb 99%"}, {"frequency_cm-1": 131, "symmetry": "B2g", "relative_intensity": null, "raman_active": true, "kinetic_energy": "Pb 98%"}, {"frequency_cm-1": 135, "symmetry": "B3u (∥ a)", "relative_intensity": 0, "raman_active": false, "kinetic_energy": "Pb 98%"}, {"frequency_cm-1": 136, "symmetry": "B1u (∥ c)", "relative_intensity": 0, "raman_active": false, "kinetic_energy": "Pb 99%"}, {"frequency_cm-1": 202, "symmetry": "B2u (∥ b)", "relative_intensity": 49, "raman_active": false, "kinetic_energy": "O 98%", "motion": "stretches Pb–O"}, {"frequency_cm-1": 202, "symmetry": "Au", "relative_intensity": null, "raman_active": false, "kinetic_energy": "O 98%", "motion": "stretches Pb–O"}, {"frequency_cm-1": 263, "symmetry": "B3g", "relative_intensity": null, "raman_active": true, "kinetic_energy": "O 99%", "motion": "stretches Pb–O"}, {"frequency_cm-1": 264, "symmetry": "B1g", "relative_intensity": null, "raman_active": true, "kinetic_energy": "O 99%", "motion": "stretches Pb–O"}, {"frequency_cm-1": 271, "symmetry": "B2u (∥ b)", "relative_intensity": 0, "raman_active": false, "kinetic_energy": "O 98%", "motion": "stretches Pb–O"}, {"frequency_cm-1": 272, "symmetry": "Au", "relative_intensity": null, "raman_active": false, "kinetic_energy": "O 98%", "motion": "stretches Pb–O"}, {"frequency_cm-1": 278, "symmetry": "Ag", "relative_intensity": null, "raman_active": true, "kinetic_energy": "O 97%", "motion": "stretches Pb–O"}, {"frequency_cm-1": 280, "symmetry": "B2g", "relative_intensity": null, "raman_active": true, "kinetic_energy": "O 97%", "motion": "stretches Pb–O"}, {"frequency_cm-1": 312, "symmetry": "B3u (∥ a)", "relative_intensity": 54, "raman_active": false, "kinetic_energy": "O 94%", "motion": "stretches Pb–O"}, {"frequency_cm-1": 327, "symmetry": "B3g", "relative_intensity": null, "raman_active": true, "kinetic_energy": "O 99%", "motion": "stretches Pb–O"}, {"frequency_cm-1": 328, "symmetry": "B1g", "relative_intensity": null, "raman_active": true, "kinetic_energy": "O 99%", "motion": "stretches Pb–O"}, {"frequency_cm-1": 346, "symmetry": "B1u (∥ c)", "relative_intensity": 37, "raman_active": false, "kinetic_energy": "O 94%", "motion": "stretches Pb–O"}, {"frequency_cm-1": 352, "symmetry": "B3g", "relative_intensity": null, "raman_active": true, "kinetic_energy": "O 97%", "motion": "stretches Pb–O"}, {"frequency_cm-1": 352, "symmetry": "B1g", "relative_intensity": null, "raman_active": true, "kinetic_energy": "O 97%", "motion": "stretches Pb–O"}, {"frequency_cm-1": 352, "symmetry": "B2u (∥ b)", "relative_intensity": 100, "raman_active": false, "kinetic_energy": "O 97%", "motion": "stretches Pb–O"}, {"frequency_cm-1": 353, "symmetry": "Au", "relative_intensity": null, "raman_active": false, "kinetic_energy": "O 97%", "motion": "stretches Pb–O"}, {"frequency_cm-1": 376, "symmetry": "B3u (∥ a)", "relative_intensity": 13, "raman_active": false, "kinetic_energy": "O 95%", "motion": "stretches Pb–O"}, {"frequency_cm-1": 390, "symmetry": "B1u (∥ c)", "relative_intensity": 16, "raman_active": false, "kinetic_energy": "O 94%", "motion": "stretches Pb–O"}, {"frequency_cm-1": 400, "symmetry": "Ag", "relative_intensity": null, "raman_active": true, "kinetic_energy": "O 96%", "motion": "stretches Pb–O"}, {"frequency_cm-1": 400, "symmetry": "B2g", "relative_intensity": null, "raman_active": true, "kinetic_energy": "O 96%", "motion": "stretches Pb–O"}, {"frequency_cm-1": 458, "symmetry": "Ag", "relative_intensity": null, "raman_active": true, "kinetic_energy": "O 97%", "motion": "stretches Pb–O"}, {"frequency_cm-1": 465, "symmetry": "B1u (∥ c)", "relative_intensity": 19, "raman_active": false, "kinetic_energy": "O 98%", "motion": "stretches Pb–O"}, {"frequency_cm-1": 466, "symmetry": "B2g", "relative_intensity": null, "raman_active": true, "kinetic_energy": "O 97%", "motion": "stretches Pb–O"}, {"frequency_cm-1": 471, "symmetry": "B3u (∥ a)", "relative_intensity": 2, "raman_active": false, "kinetic_energy": "O 98%", "motion": "stretches Pb–O"}]}, "structure": {"cell": {"a": 17.883, "b": 5.954, "c": 7.481}, "sites": [["Pb", "4c", 0.0279, 0.25, 0.1505], ["Pb", "4c", 0.108, 0.25, 0.7095], ["Pb", "4c", 0.3396, 0.25, 0.5253], ["O", "8d", 0.0742, 0.5001, 0.9171], ["I", "4c", 0.2406, 0.25, 0.169], ["I", "4c", 0.4353, 0.25, 0.9078]], "relaxed_in": "r²SCAN+rVV10", "starting_structure": "a measured one from the Crystallography Open Database"}, "ground_state": {"method": "r²SCAN+rVV10", "program": "dft", "energy_above_hull_meV_per_atom": 0, "magnetic_order": "none"}, "notes_on_the_results": {"notes": ["The Born charges, as means over directions and each element's atoms, are 3.21 for Pb, −2.96 for O and −1.86 for I. A line's dipole needn't follow from the mean Born charges, since their principal values run from 2.29 to 3.74 for Pb, from −3.91 to −2.40 for O and from −2.93 to −1.00 for I.", "The lowest vibration at Γ, at 12 cm⁻¹, is too near zero to tell whether the crystal would distort.", "The remaining notes are on the crystal's structure and ground state.", "The ground state's band edges weren't searched for again with spin–orbit coupling, so its gap with that may be too wide."]}, "run_times": {"this_property": ["r²SCAN+rVV10 finite-difference Γ-point phonons with their ground state (28 atoms, 24 k-points): 4.6 min on 16 vCPUs (AMD EPYC).", "r²SCAN DFPT permittivity and Born charges with their ground state (28 atoms, 24 k-points, further k-points of its own for the field's response): 66 s on 16 vCPUs (Intel Xeon).", "Together these used 92 vCPU-minutes."]}}